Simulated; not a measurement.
{"formula": "CuPdSbS3", "space_group": "P2_12_12_1", "property": "point defect", "of": {"defect": "interstitial S"}, "method": {"name": "r²SCAN supercell at one k-point, searched from several starting structures in PBEsol, corrected for its size, and set against HSE06's band edges", "program": "VASP 6.6.1, with our DFT code for the band edges and the permittivity, and pydefect 0.10.1 for the correction"}, "notes": ["Charges from 0 to −2 were calculated, in a supercell of 96 atoms whose images lie 12.6 Å apart. There, at one mean-value k-point, away from Γ, VASP relaxed eight defect structures with PBEsol, and then, with r²SCAN, the best at each charge that the defect held. A relaxation stops, often at its first step in the second functional, once it is predicted to gain under 4 meV more in the first or 8 meV in the second, and that gain is counted. One that runs out of steps may have up to 50 meV left. The size correction (after Kumagai and Oba) uses a static permittivity of 20 to 29 by axis.", "The remaining notes are on the crystal's structure and ground state.", "r²SCAN puts Cu's and Ag's filled d levels too high, so such a compound's gap is typically 0.6 to 1.1 eV too narrow, and can close."], "caution": "Some of these results are doubtful; see the notes after them.", "values": {"host_band_gap_eV": 1.34, "stable_charges": [0], "further_charges_may_be_stable": true, "transition_levels": [], "formation_energy_with_fermi_level_at_valence_band_top_eV": {"0": 1.66, "-1": 3.1, "-2": 4.67}, "formation_energy_with_fermi_level_in_mid_gap_eV": 1.66, "growth_for_these_energies": {"favours_the_defect": "most", "chemical_potentials_from_elements_at_0_K_eV": {"S": 0.0}, "in_equilibrium_with": ["elemental S"]}, "opposite_growth": {"chemical_potentials_from_elements_at_0_K_eV": {"S": -0.49}, "in_equilibrium_with": ["solid PdS from the Materials Project", "solid Cu₉Sb₄S₁₂ (structure by analogy)", "solid PdSbS from the Materials Project"], "adds_to_formation_energy_eV": 0.49}}, "structure": {"cell": {"a": 5.013, "b": 7.557, "c": 12.714}, "sites": [["Cu", "4a", 0.0266, 0.1184, 0.4361], ["Pd", "4a", 0.0059, 0.6303, 0.7508], ["Sb", "4a", 0.0417, 0.1241, 0.1278], ["S", "4a", 0.2203, 0.1284, 0.9134], ["S", "4a", 0.2284, 0.6295, 0.9161], ["S", "4a", 0.2491, 0.379, 0.7054]], "relaxed_in": "r²SCAN", "starting_structure": "a calculated one from the Open Quantum Materials Database"}, "ground_state": {"method": "r²SCAN", "program": "our DFT code", "energy_above_hull_meV_per_atom": 0, "magnetic_order": "none"}, "notes_on_the_results": {"notes": ["Aligned by the mean electrostatic potential, HSE06's valence-band top lies 0.50 eV below r²SCAN's, and its conduction-band bottom 0.15 eV above r²SCAN's, whose gap is 0.70 eV with the supercell's settings. These values leave out spin–orbit coupling, which narrows the ground state's gap by 0.03 eV. Unless it is said below, a deep level stays put while those edges move, so its depth changes by that edge's shift.", "The defect is neutral at every Fermi level, with no level in the gap. No negative state was found to be stable in the gap (though the crossing (0/−1) lies only 0.11 eV inside the conduction band).", "At a charge of 0, it has 1 S at 2.02 Å, and one S atom has moved 0.7 Å away from it.", "No run was made at a positive charge, since the search stops where PBEsol shows no level of the defect's own for more holes, so such a state isn't ruled out.", "At a charge of −1 and −2, where it isn't stable, the last carriers may be the band's own, which only so small a cell holds near the defect. Only its likeliest places were calculated, so a lower one may have been missed. Only the nearest neighbours are listed, so longer bonds may be left out."], "on_the_method": {"known_error": "This sort of defect wasn't checked systematically, but donors' levels deeper than 0.1 eV were 0.4 eV from measured ones on average, and anion vacancies' 0.6 eV; formation energies were 0.5 eV off for Schottky and Frenkel pairs, nearly all in halides, and a like calculation of neutral oxygen vacancies was 0.8 eV off."}}, "run_times": {"this_property": ["Our DFT code, r²SCAN single point (24 atoms, 24 k-points): 25 s on 4 vCPUs (Intel Xeon 6975P-C).", "Our DFT code, HSE06 single point with band energies (24 atoms, 54 k-points, bands at 3 k-points): 5.2 min on 32 vCPUs (Intel Xeon).", "Our DFT code, r²SCAN single point with band energies (24 atoms, 48 k-points, bands at 4 k-points): 47 s on 4 vCPUs (Intel Xeon).", "Our DFT code, r²SCAN DFPT Γ-point phonons, permittivity and Born charges with their ground state (24 atoms, 96 k-points, further k-points of its own for the field's response): 9.1 min on 16 vCPUs (Intel Xeon).", "pydefect, finite-size charge corrections, 5 runs: 2 to 4 s each on 4 vCPUs, summing to 14 s.", "Its runs, timed or not, include those on the perfect crystal, and any on an element, but not those behind its hull of competing phases."]}}